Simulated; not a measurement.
{"formula": "K3Cu2CrCl9", "space_group": "P-3m1", "property": "magnetic ground state among collinear orders", "method": {"name": "r²SCAN+U (U = 1 eV on Cr)", "program": "dft", "known_error": "On oxides and halides with a U in our tests, it told rightly whether a magnet has a net moment or is an antiferromagnet in 158 of 184, missed measured ordered moments by 0.3 μB on average, and gave an order to 10 of 11 that really have none. Its competing phases and elements may have used any of our builds. Put on one zero, their energies agreed within 0.13 meV per atom in nine of ten, but about one magnetic run in fifty ended in another state."}, "notes": ["The moments are spins alone, and a site's is that within a sphere whose radius is about 0.4 of its atom's shortest bond.", "A label such as Cl1 counts that element's sites, in the structure's order.", "r²SCAN binds monovalent Cu in halides too weakly against divalent Cu and the metal, by 0.3 to 0.5 eV for each Cu atom in our tests against measurement. So it makes the real CuCl, CuBr and CuI unstable, and halides with less Cu too stable."], "caution": "Some of these results are doubtful; see the notes after them.", "structure": {"cell": {"a": 6.865, "c": 8.434}, "sites": [["K", "1a", 0, 0, 0], ["K", "2d", "1/3", "2/3", 0.3278], ["Cu", "2d", "1/3", "2/3", 0.8488], ["Cr", "1b", 0, 0, 0.5], ["Cl", "3e", 0.5, 0, 0], ["Cl", "6i", 0.1635, 0.8365, 0.6618]], "relaxed_in": "r²SCAN+U (U = 1 eV on Cr)", "starting_structure": "a calculated one from the Alexandria database"}, "values": {"magnetic_order": "ferromagnetic", "kind_of_order_is_decided_in_this_method": true, "net_moment_μB_per_formula_unit": 4.0, "magnetisation_T": 0.14, "site_moments_μB": {"Cu": 0.3, "Cr": 2.83, "Cl1": 0.07}, "spin_polarisation_at_fermi_level_percent": -100, "whole_band_gap_of_the_insulating_spin_eV": 1.04, "list_of_orders": [{"order": "parallel spins", "energy_meV_per_magnetic_atom": 0}, {"order": "parallel spins on Cr with Cu opposed", "energy_meV_per_magnetic_atom": 6.9}, {"order": "spins opposed in 2/3 of the Cr–Cr pairs at 6.86 Å and all at 8.43 Å", "energy_meV_per_magnetic_atom": 48}, {"order": "spins opposed in none of the Cr–Cr pairs at 6.86 Å and half at 8.43 Å", "energy_meV_per_magnetic_atom": 68}]}, "ground_state": {"method": "r²SCAN+U", "program": "dft", "energy_above_hull_meV_per_atom": 27}, "notes_on_the_results": {"notes": ["By their coarse meshes of k-points, the list's energies can be several meV off.", "The polarisation is averaged over about 0.1 eV, and is negative since it favours the minority spin.", "The pairs that Cl bridges at over 140° are Cu–Cl–Cu at 4.71 Å (180°); and Cr–Cl–Cu at 4.94 Å (177°).", "This is the lowest state found from 12 collinear starts. The list's distances and energies, per Cr, are from rougher runs with fewer k-points, on the structure relaxed from parallel spins. With the two compared states relaxed and with the full k-points, the best other state lies 23 meV per Cr higher. The list leaves out further states, from +70 up.", "The best other state, which lay at +48 meV per Cr in the rougher runs, has relaxed into a structure that differs from the ground state's by a strain of up to 5.3% and shifts of up to 0.26 Å. A start with parallel spins that is relaxed from there reaches no clearly lower form.", "The Cr ions lie on a symmetry axis and, by a rough count from the net moment, may have their d level partly filled. Uniform strains that split it led to no clearly lower state, but no run started from a Jahn–Teller distortion that alternates from ion to ion. So r²SCAN+U could have missed a gap that needs such a distortion, or an order of the orbitals or charges.", "The electrons with a U may settle in several states, and this is the lowest that a search found in this cell.", "The ground state's Fermi level lies about 0.2 eV below a gap of about 0.4 eV, with 1 hole between them for every 15 atoms. It is a half-metal, with its gap in the majority spin.", "The crystal comes out as a metal with its U, which suits insulators: a U favours moments, and an order of charges or orbitals that would open a gap can be missed."]}}